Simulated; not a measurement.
{"formula": "Si", "space_group": "Cmcm", "property": "self-trapping of a carrier as a small polaron", "of": {"carrier": "hole"}, "method": {"name": "r²SCAN supercell at one k-point, searched from several distortions in PBEsol, with the carrier's self-interaction avoided by taking its energy from an orbital of the distorted, neutral cell and its forces from a run with a twentieth of it", "program": "VASP 6.6.1, with our DFT code for the permittivities", "known_error": "In 34 cases in oxides and halides, of which only three were free holes, it agreed with measurement on whether a carrier traps itself."}, "caution": "The crystal's structure or ground state is in some doubt; see the notes after the results.", "values": {"trapping_energy_eV": 0.0}, "structure": {"cell": {"a": 3.83, "b": 10.719, "c": 12.685}, "sites": [["Si", "8f", 0, 0.0287, 0.0906], ["Si", "8f", 0, 0.2427, 0.0549], ["Si", "8f", 0, 0.4287, 0.1573]], "relaxed_in": "r²SCAN", "starting_structure": "a calculated one from the Materials Project"}, "ground_state": {"method": "r²SCAN", "program": "our DFT code", "energy_above_hull_meV_per_atom": 110, "magnetic_order": "none"}, "notes_on_the_results": {"notes": ["The supercell has 60 atoms, and its images lie 10.7 Å apart. In that cell, at one mean-value k-point, away from Γ, VASP relaxed four starting distortions with PBEsol, in which none bound the hole, and then the likeliest of them with r²SCAN. In r²SCAN, at that k-point, the undistorted cell's highest filled orbital is 100% on Si, counting only what lies within spheres about the atoms.", "No self-trapped hole was found. From the likeliest starting structure it spread too far to count as localised in both functionals, even when the forces that it exerts on the atoms were artificially increased. So the trapping energy is given as 0. A large polaron, wider than the cell, isn't ruled out.", "The remaining notes are on the crystal's structure and ground state.", "Another structure of this formula, a measured one (COD 4104917) in space group Fd-3m, lies 110 meV per atom below the crystal.", "At its size, the gap in r²SCAN is typically 20 to 40% too narrow, by our tests, and can be under half the real one."]}, "run_times": {"this_property": ["Our DFT code, r²SCAN single point (12 atoms, 40 k-points): 6 s on 4 vCPUs (AMD EPYC).", "Our DFT code, r²SCAN DFPT Γ-point phonons, permittivity and Born charges with their ground state (12 atoms, 180 k-points, 640-point k-mesh for the density and further k-points of its own for the field's response): 2.1 min on 16 vCPUs (AMD EPYC)."]}}